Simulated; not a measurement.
{"formula": "MgNbRhZn", "space_group": "F-43m", "property": "orbital make-up of the electronic states", "method": {"name": "r²SCAN, with Löwdin's projections of the states", "program": "our DFT code", "known_error": "In our tests on 61 crystals, our DFT code and VASP agreed within 0.05 eV on a centre and 1 point on a share nine times in ten, but another choice of orbitals often changes a share by 10 to 60% of itself, and typically moves a centre by 0.1 eV, or by 0.3 for an early metal's d and 0.7 for a metal's p."}, "notes": ["Our DFT code projects the states on free atoms' orbitals, made orthogonal by Löwdin's method, and our own script averages over energy, so counts and shares are approximate.", "A shell's centre is the mean energy of the middle 80% of its filled states, over all its element's atoms, and its marks are the means around their 10% and 90% points. Its count includes its share of the bonds, so a formally empty shell has one too.", "In our tests against measurement (in arXiv:1505.05245 and arXiv:2007.11150), r²SCAN put the d states of Zn and Cd 1.6 to 3.2 eV too high.", "Energies are from the Fermi level, and states are counted down to −12 eV, or −17 for Nb 4d and Zn 3d. A shell may have gaps between its marks, so its centre is a mean and needn't be a level. Weight in a distant band can pull a mark far out, and the centre too.", "Densities of states are of both spins, and are converged to about 5%, except beside narrow peaks and in dips. Those at the Fermi level are averaged over about 0.1 eV, so beside a steep edge they take in its tail.", "The rest of the states lies in shells that aren't named, such as most elements' outer s, or in no orbital, as between the atoms. Most metals' empty p shells aren't projected on, so their neighbours' counts and shares take in part of that weight."], "caution": "The crystal's structure or ground state is in some doubt; see the notes after the results.", "values": {"filled_shells": {"Nb 4d": {"electrons_per_atom": 4.8, "centre_eV": -2.09, "lower_mark_eV": -4.9, "upper_mark_eV": -0.3}, "Rh 4d": {"electrons_per_atom": 8.4, "centre_eV": -2.8, "lower_mark_eV": -4.1, "upper_mark_eV": -1.4}, "Zn 3d": {"electrons_per_atom": 9.9, "centre_eV": -7.37, "lower_mark_eV": -7.5, "upper_mark_eV": -7.3}}, "states_at_the_fermi_level_per_eV_per_atom": 0.12, "mean_states_per_eV_per_atom_in_ranges_from_the_fermi_level": {"−1.5 to 0 eV": 0.66, "−0.3 to 0 eV": 0.56, "0 to 0.3 eV": 0.067, "0 to 1.5 eV": 0.65}, "shares_at_the_fermi_level_percent": {"Nb 4d": 58, "Rh 4d": 29, "Zn 3d": 1, "the rest": 12}, "states_at_the_fermi_level_per_eV_per_atom_of_its_element": {"Nb 4d": 0.27, "Rh 4d": 0.13, "Zn 3d": 0.004}}, "structure": {"cell": {"a": 6.295}, "sites": [["Mg", "4a", 0, 0, 0], ["Nb", "4b", 0.5, 0.5, 0.5], ["Rh", "4c", 0.25, 0.25, 0.25], ["Zn", "4d", 0.75, 0.75, 0.75]], "relaxed_in": "r²SCAN", "starting_structure": "a calculated one from the Open Quantum Materials Database"}, "ground_state": {"method": "r²SCAN", "program": "our DFT code", "energy_above_hull_meV_per_atom": 87, "magnetic_order": "none"}, "notes_on_the_results": {"notes": ["Within 1.5 eV of the Fermi level the density of states, per eV and atom and averaged over about 0.1 eV, is highest (1.78) at +1.45 eV. Within 1.5 eV of the Fermi level it is lowest (0.063) at +0.15 eV.", "The remaining notes are on the crystal's structure and ground state.", "The ground state's bands, in r²SCAN, touch or overlap only slightly, and that functional can close a real gap."]}, "run_times": {"this_property": ["Our DFT code, r²SCAN single point with density of states (4 atoms, 10×10×10 k-mesh, 18×18×18 k-mesh for the density of states): 12 s on 4 vCPUs (AMD EPYC)."]}}